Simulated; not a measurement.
{"formula": "Ag2MgSiSe3S", "space_group": "Cm", "property": "self-trapping of a carrier as a small polaron", "of": {"carrier": "electron"}, "method": {"name": "r²SCAN supercell at one k-point, searched from several distortions in PBEsol, with the carrier's self-interaction avoided by taking its energy from an orbital of the distorted, neutral cell and its forces from a run with a twentieth of it, and corrected for the cell's size", "program": "VASP 6.6.1, with our DFT code for the permittivities, and pydefect 0.10.1 for the correction", "known_error": "In 34 cases in oxides and halides, of which only three were free holes, it agreed with measurement on whether a carrier traps itself."}, "notes": ["A starting distortion around a single atom was calculated for Si and Ag, and for no other element.", "Only a few of the crystal's bonds and sites were distorted, so a trap elsewhere isn't ruled out.", "The remaining notes are on the crystal's structure and ground state.", "r²SCAN puts Cu's and Ag's filled d levels too high, so such a compound's gap is typically 0.6 to 1.1 eV too narrow, and can close."], "structure": {"cell": {"a": 7.998, "b": 8.095, "c": 7.183, "beta": 123.52}, "sites": [["Ag", "4b", 0, 0.2327, 0], ["Mg", "2a", 0.4898, 0, 0.482], ["Si", "2a", 1.0006, 0, 0.4858], ["Se", "2a", 0.6573, 0, 0.2548], ["Se", "4b", 0.1082, 0.2273, 0.7121], ["S", "2a", 0.1167, 0, 0.2787]], "relaxed_in": "r²SCAN", "starting_structure": "a calculated one from the Open Quantum Materials Database"}, "values": {"trapping_energy_eV": 0.0}, "ground_state": {"method": "r²SCAN", "program": "our DFT code", "energy_above_hull_meV_per_atom": 54, "magnetic_order": "none"}, "notes_on_the_results": {"notes": ["The supercell has 48 atoms, and its images lie 10.8 Å apart. In that cell, at one mean-value k-point, away from Γ, VASP relaxed two starting distortions with PBEsol, in which none bound the electron, and then the likeliest that hadn't stayed localised with r²SCAN. In r²SCAN, at that k-point, the undistorted cell's lowest empty orbital is 45% on Se, 22% on Si, 19% on Ag and 9% on S, counting only what lies within spheres about the atoms, which would miss much of it if it is s-like.", "No self-trapped electron was found. Held on and around one Si (one with 1 S and 3 Se neighbours), it costs 0.9 eV more than a free one in PBEsol. From the likeliest other starting structure it spread too far to count as localised in both functionals, even when the forces that it exerts on the atoms were artificially increased. So the trapping energy is given as 0. A large polaron, wider than the cell, isn't ruled out."]}, "run_times": {"this_property": ["Our DFT code, r²SCAN single point (8 atoms, 60 k-points): 12 s on 4 vCPUs (AMD EPYC).", "Our DFT code, r²SCAN DFPT Γ-point phonons, permittivity and Born charges with their ground state (8 atoms, 128 k-points, further k-points of its own for the field's response): 88 s on 16 vCPUs (AMD EPYC).", "pydefect, finite-size charge corrections: 2 s on 4 vCPUs (Intel Xeon)."]}}